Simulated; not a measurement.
{"material": "amorphous SiO₂/largely crystalline HfO₂ with an oxide layer of 50% Hg and 50% Ta", "family": "dipole layers between amorphous silica and largely crystalline hafnia", "design": {"dopant": "Hg", "codopant": "Ta", "share": 50}, "added_cations_1e14_per_cm2": {"Hg": 3.63, "Ta": 3.63}, "method": "Learned potentials made this structure. NEP89 quenched the two films, and PET-MAD relaxed them, and then, with every mass set to 25 u, melted the middle of the stack at 5000 K, held it at 3200 K for 4.5 ps, cooled it to 1400 K in 9 ps and then to 100 K, and relaxed it. r²SCAN at 500 eV (PAW, Γ point, dipole correction) then relaxed it for up to 12 steps, towards 0.12 eV/Å. Atoms tagged 0 stayed where the potentials put them, and those tagged 2 moved as one body. The undoped stacks' and crystalline oxides' values were calculated beforehand in the DFT code, with the same PAW files. A threshold shift is the vacuum step of a blank, which is the same stack with a layer of HfO₂, less this stack's.", "check_against_measurements": "This method missed its check: for six elements, differences between mean shifts were 0.32 V off, where 0.25 was allowed and predicting no change gives 0.44. That supports a large change's direction, and not its size. The other quantities are unchecked. No measured shift was compared for Hg.", "limits": "There is no silicon channel, gate metal or fixed charge, and the layer was put at the interface by hand. The potentials have no explicit long-range electrostatics. PET-MAD's energies favour large dipoles more than r²SCAN's do, so it probably exaggerates differences between layers. The slab's free faces can set its gap. The melt's height is fixed by an assumed volume for each oxide, which the added thickness mostly repeats.", "note": "This is one small glass. Its step scatters from glass to glass by 0.6 to 1.2 V, depending on the layer, so only the mean of many is a prediction. A state's shares are as the DFT code divides it among the atoms, and another division would give other shares.", "zero_of_the_shifts": "The blank only adds HfO₂ to HfO₂, which should shift nothing, yet its vacuum step lies 0.26 ± 0.05 V from that of the stack with no layer, for an unknown cause. So the zero of these shifts is unsure by about that much, and those from the blank were mostly more negative than the measured ones.", "r2SCAN": {"vacuum_step_hafnia_less_silica_eV": -2.254, "slab_gap_eV": 2.826, "highest_filled_state_shares": {"Si": 0.03, "O": 0.87, "Hf": 0.0, "Ta": 0.0, "Hg": 0.1}, "lowest_empty_state_shares": {"Si": 0.01, "O": 0.52, "Hf": 0.05, "Ta": 0.05, "Hg": 0.37}, "threshold_shift_V": 0.774, "largest_force_left_eV_per_angstrom": 0.106, "dopants": {"Hg": {"effective_coordination_number": 2.15, "oxygen_bond_angstrom": 2.028, "share_of_its_oxygens_on_Si": 0.56, "share_of_its_oxygens_on_Hf": 0.33}, "Ta": {"effective_coordination_number": 5.3, "oxygen_bond_angstrom": 1.95, "share_of_its_oxygens_on_Si": 0.33, "share_of_its_oxygens_on_Hf": 0.5}}, "Si_O_Si_bridges": 40, "oxygens_on_one_Si": 16, "O_O_bonds": 0}, "structure_from_the_learned_potentials": {"cell_angstrom": [10.5, 10.5, 29.0], "elements": "Si O Si O O O O O O Si O O Si O O O Si O O O Si O O O Si O O O O O Si O Si Si Si Si Si Si O O O O O Si Si O O O Si O O Si O Si Si O O Si O Si O O O O Si O O O O O Si O O Hf O O O O O O O O Hf Hf O Hf O O Hf O O O O O O O O O Hf Hf Hf Hf Hf Hf Hf O Hf O O O O O Hf Hf Hf Hf O O O Hf O O O Hf O O O Hf O O O O O Hf Hf O O O O Hf O Hf O O O O O Ta O Hg O Ta O O O Ta O O Hg O O Hg Ta Hg O O", "tags": "0010100110000100011111110000010100001110001101101101011001100100011011102112212211121121212121122212121112211112112122112222112222121221121212211111111111111111111111", "positions_angstrom": [[4.132, 8.754, 5.728], [2.688, 8.373, 5.027], [8.393, 9.884, 12.458], [7.721, 10.191, 6.09], [7.675, 5.879, 12.079], [3.812, 10.216, 6.336], [1.936, 1.716, 5.847], [10.428, 6.172, 14.966], [3.572, 0.144, 10.273], [5.612, 3.394, 6.44], [0.353, 2.418, 7.937], [10.269, 0.332, 6.443], [8.254, 7.881, 8.264], [0.539, 4.311, 11.214], [8.756, 3.938, 7.699], [3.432, 5.638, 8.147], [9.342, 2.672, 8.53], [3.994, 2.818, 9.997], [2.619, 8.941, 12.028], [6.429, 2.466, 10.784], [3.656, 9.105, 10.8], [5.714, 4.884, 10.206], [7.267, 4.492, 15.78], [1.458, 6.194, 9.724], [0.407, 1.832, 6.398], [3.043, 1.366, 8.116], [9.001, 9.326, 8.247], [4.945, 4.82, 6.017], [0.233, 7.231, 5.348], [7.864, 8.469, 11.882], [9.237, 6.753, 5.787], [3.281, 8.056, 9.564], [8.638, 3.799, 6.072], [2.546, 6.866, 8.772], [3.883, 5.871, 6.592], [1.753, 7.31, 5.874], [0.754, 5.889, 11.118], [3.837, 1.585, 13.942], [1.583, 1.912, 10.435], [9.83, 2.774, 5.571], [2.514, 5.866, 5.696], [5.71, 3.415, 8.045], [1.236, 2.791, 16.276], [9.375, 9.652, 15.472], [7.04, 8.724, 5.87], [9.256, 3.124, 14.849], [9.538, 10.431, 11.465], [8.46, 1.379, 8.052], [5.491, 3.402, 9.729], [9.49, 2.685, 10.122], [4.424, 7.41, 6.616], [8.349, 7.093, 11.225], [5.634, 8.903, 5.066], [7.614, 3.032, 15.066], [6.377, 1.892, 12.33], [9.16, 6.843, 7.41], [8.917, 5.226, 5.359], [3.03, 1.564, 9.719], [7.903, 7.197, 9.667], [3.354, 1.25, 6.548], [6.888, 8.104, 7.392], [9.958, 6.859, 11.221], [7.098, 3.296, 5.775], [4.581, 2.198, 6.036], [8.854, 0.055, 7.202], [7.961, 9.275, 16.214], [4.101, 2.954, 14.774], [1.863, 7.658, 7.494], [6.964, 2.849, 13.555], [5.121, 8.631, 11.267], [0.31, 2.718, 11.081], [8.114, 7.74, 5.124], [9.195, 1.614, 23.919], [6.591, 1.692, 18.079], [8.199, 8.671, 20.256], [6.386, 1.612, 23.969], [9.196, 5.116, 23.917], [0.332, 10.372, 18.707], [1.456, 3.363, 22.158], [3.952, 8.613, 23.92], [3.146, 1.419, 16.806], [9.794, 5.124, 18.795], [1.194, 8.681, 17.88], [10.49, 10.361, 23.546], [5.149, 3.249, 17.704], [4.157, 3.524, 19.769], [3.946, 1.619, 23.915], [2.821, 7.145, 18.069], [7.824, 1.614, 22.446], [5.243, 1.61, 19.732], [3.988, 6.862, 21.96], [4.399, 0.26, 14.771], [9.202, 8.615, 23.92], [4.774, 1.636, 12.628], [0.064, 7.693, 19.118], [3.944, 5.117, 23.921], [6.385, 5.112, 23.971], [3.981, 3.37, 21.96], [6.516, 4.992, 17.62], [5.24, 6.863, 23.546], [6.744, 8.791, 17.702], [2.575, 5.114, 22.444], [9.052, 3.47, 19.849], [8.926, 6.807, 19.702], [3.903, 6.878, 19.838], [6.706, 3.364, 22.157], [10.493, 6.863, 23.542], [5.233, 5.275, 19.33], [10.132, 0.637, 15.289], [5.359, 10.494, 17.667], [7.618, 3.428, 18.41], [9.232, 3.362, 21.963], [3.439, 3.559, 16.504], [1.718, 1.528, 18.501], [7.823, 5.114, 22.446], [4.202, 10.225, 19.845], [9.235, 10.362, 21.962], [1.137, 5.114, 23.967], [7.731, 10.487, 18.442], [9.156, 10.434, 19.828], [1.136, 1.612, 23.973], [6.393, 8.615, 23.972], [6.71, 10.362, 22.154], [5.236, 3.364, 23.544], [7.978, 5.149, 20.432], [5.298, 8.517, 19.405], [6.711, 6.865, 22.159], [5.243, 10.362, 23.544], [1.46, 10.364, 22.158], [3.986, 10.36, 21.963], [0.032, 2.35, 19.194], [9.236, 6.865, 21.96], [4.825, 5.521, 16.575], [2.579, 8.615, 22.446], [2.572, 1.614, 22.447], [2.708, 1.461, 20.244], [2.924, 5.15, 20.386], [1.462, 6.865, 22.152], [7.439, 6.85, 18.122], [10.486, 3.362, 23.546], [8.135, 1.63, 20.332], [7.828, 8.614, 22.447], [1.143, 8.612, 23.969], [2.888, 8.614, 20.397], [1.41, 3.939, 13.974], [2.813, 10.087, 18.318], [2.666, 3.387, 18.453], [3.642, 6.977, 16.253], [10.499, 2.165, 12.579], [0.837, 9.694, 11.76], [3.221, 6.848, 14.441], [1.594, 5.722, 14.249], [5.098, 8.292, 16.495], [2.605, 8.8, 16.139], [9.034, 9.378, 13.896], [3.878, 10.189, 16.456], [7.131, 1.895, 16.131], [1.598, 6.283, 12.436], [0.184, 4.371, 17.148], [2.34, 5.317, 16.146], [10.469, 8.797, 16.33], [5.335, 6.699, 10.819], [0.464, 2.164, 14.447], [8.764, 5.796, 13.794], [7.207, 0.491, 12.508], [2.212, 1.365, 13.908]]}, "structure_after_r2SCAN": {"cell_angstrom": [10.5, 10.5, 29.0], "elements": "Si O Si O O O O O O Si O O Si O O O Si O O O Si O O O Si O O O O O Si O Si Si Si Si Si Si O O O O O Si Si O O O Si O O Si O Si Si O O Si O Si O O O O Si O O O O O Si O O Hf O O O O O O O O Hf Hf O Hf O O Hf O O O O O O O O O Hf Hf Hf Hf Hf Hf Hf O Hf O O O O O Hf Hf Hf Hf O O O Hf O O O Hf O O O Hf O O O O O Hf Hf O O O O Hf O Hf O O O O O Ta O Hg O Ta O O O Ta O O Hg O O Hg Ta Hg O O", "tags": "0010100110000100011111110000010100001110001101101101011001100100011011102112212211121121212121122212121112211112112122112222112222121221121212211111111111111111111111", "positions_angstrom": [[4.132, 8.754, 5.728], [2.688, 8.373, 5.027], [8.599, 10.058, 12.274], [7.721, 10.191, 6.09], [7.722, 6.04, 12.135], [3.812, 10.216, 6.336], [1.936, 1.716, 5.847], [10.728, 6.424, 14.769], [3.619, 0.152, 10.255], [5.612, 3.394, 6.44], [0.353, 2.418, 7.937], [10.269, 0.332, 6.443], [8.254, 7.881, 8.264], [0.557, 4.36, 11.241], [8.756, 3.938, 7.699], [3.432, 5.638, 8.147], [9.342, 2.672, 8.53], [4.093, 2.799, 10.003], [2.71, 9.045, 12.079], [6.648, 2.575, 10.61], [3.703, 9.125, 10.809], [5.699, 4.912, 10.224], [7.556, 4.782, 15.511], [1.382, 6.149, 9.588], [0.407, 1.832, 6.398], [3.043, 1.366, 8.116], [9.001, 9.326, 8.247], [4.945, 4.82, 6.017], [0.233, 7.231, 5.348], [8.015, 8.609, 11.872], [9.237, 6.753, 5.787], [3.234, 8.032, 9.64], [8.638, 3.799, 6.072], [2.546, 6.866, 8.772], [3.883, 5.871, 6.592], [1.753, 7.31, 5.874], [0.79, 5.923, 11.037], [4.119, 1.912, 13.763], [1.66, 1.983, 10.396], [9.83, 2.774, 5.571], [2.514, 5.866, 5.696], [5.71, 3.415, 8.045], [1.545, 2.99, 16.198], [9.724, 9.888, 15.261], [7.04, 8.724, 5.87], [9.544, 3.371, 14.714], [9.677, 10.512, 11.167], [8.46, 1.379, 8.052], [5.552, 3.443, 9.692], [9.535, 2.729, 10.118], [4.424, 7.41, 6.616], [8.415, 7.197, 11.235], [5.634, 8.903, 5.066], [7.901, 3.278, 14.87], [6.634, 2.075, 12.171], [9.16, 6.843, 7.41], [8.917, 5.226, 5.359], [3.099, 1.582, 9.704], [7.922, 7.237, 9.691], [3.354, 1.25, 6.548], [6.888, 8.104, 7.392], [10.02, 6.913, 11.217], [7.098, 3.296, 5.775], [4.581, 2.198, 6.036], [8.854, 0.055, 7.202], [8.316, 9.532, 16.001], [4.381, 3.332, 14.506], [1.863, 7.658, 7.494], [7.263, 3.039, 13.367], [5.186, 8.67, 11.224], [0.381, 2.766, 11.029], [8.114, 7.74, 5.124], [9.574, 2.056, 23.62], [6.993, 2.09, 17.951], [8.632, 9.121, 19.927], [6.765, 2.054, 23.67], [9.575, 5.558, 23.618], [0.703, 10.705, 18.33], [1.835, 3.805, 21.859], [4.33, 9.054, 23.621], [3.637, 1.815, 16.62], [10.242, 5.504, 18.592], [1.572, 9.011, 17.581], [10.869, 10.803, 23.247], [5.527, 3.673, 17.511], [4.49, 3.947, 19.489], [4.325, 2.061, 23.616], [3.213, 7.509, 17.773], [8.202, 2.056, 22.147], [5.6, 2.045, 19.521], [4.366, 7.304, 21.662], [4.786, 0.642, 14.593], [9.581, 9.057, 23.621], [5.025, 1.891, 12.44], [0.508, 8.013, 18.848], [4.322, 5.558, 23.622], [6.764, 5.554, 23.672], [4.36, 3.812, 21.661], [6.881, 5.394, 17.368], [5.619, 7.305, 23.247], [7.127, 9.175, 17.53], [2.954, 5.556, 22.145], [9.435, 3.891, 19.563], [9.327, 7.23, 19.432], [4.273, 7.304, 19.553], [7.085, 3.805, 21.858], [10.872, 7.305, 23.243], [5.589, 5.71, 19.05], [10.445, 0.878, 15.231], [5.737, 10.866, 17.547], [8.029, 3.854, 18.106], [9.611, 3.804, 21.664], [3.858, 3.917, 16.282], [2.058, 1.887, 18.169], [8.202, 5.556, 22.147], [4.554, 10.656, 19.558], [9.614, 10.804, 21.663], [1.515, 5.556, 23.668], [8.169, 10.901, 18.142], [9.586, 10.947, 19.512], [1.515, 2.054, 23.674], [6.771, 9.057, 23.673], [7.088, 10.804, 21.855], [5.614, 3.806, 23.245], [8.348, 5.572, 20.14], [5.672, 8.896, 19.202], [7.09, 7.306, 21.86], [5.622, 10.804, 23.245], [1.838, 10.806, 21.859], [4.365, 10.802, 21.664], [0.332, 2.548, 19.059], [9.615, 7.307, 21.661], [5.213, 5.909, 16.278], [2.957, 9.056, 22.147], [2.951, 2.056, 22.148], [3.074, 1.854, 19.939], [3.28, 5.58, 20.099], [1.841, 7.307, 21.853], [7.829, 7.226, 17.866], [10.865, 3.804, 23.247], [8.404, 2.077, 20.009], [8.206, 9.056, 22.148], [1.522, 9.054, 23.67], [3.243, 9.046, 20.101], [1.608, 4.155, 13.869], [3.165, 10.458, 18.022], [2.996, 3.787, 18.198], [4.004, 7.339, 15.953], [10.655, 2.182, 12.534], [0.951, 9.772, 11.624], [3.496, 7.12, 14.18], [1.864, 5.954, 14.047], [5.466, 8.687, 16.288], [2.999, 9.168, 15.847], [9.393, 9.692, 13.678], [4.3, 10.522, 16.254], [7.393, 2.202, 15.968], [1.804, 6.378, 12.208], [0.612, 4.715, 16.95], [2.688, 5.632, 15.933], [10.831, 8.982, 16.042], [5.386, 6.734, 10.813], [0.741, 2.382, 14.335], [8.938, 6.009, 13.783], [7.425, 0.662, 12.366], [2.511, 1.641, 13.787]]}, "run_times": ["melt and quench of 2 cells with the learned potential PET-MAD, 64 runs (166 atoms): 2,967 to 5,848 s each on 4 vCPUs (AMD EPYC, Intel Xeon).", "r²SCAN relaxation, 120 runs (166 atoms): 178 to 1,209 s each on 16 vCPUs (AMD EPYC, Intel Xeon).", "HSE06 single point, 3 runs (166 atoms): 631 to 930 s each on 16 vCPUs (AMD EPYC, Intel Xeon)."]}